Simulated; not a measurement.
{"subject": "A step of wet etching: the Si–O bond of Si(OH)₃–OSiH₃, attacked in water by H₂O₂, keeping its O–O bond, with 3 further water molecules", "context": "The cluster is a free molecule that stands for one site of SiO₂, with no lattice to hold it. The etchant is met in peroxide baths. Clusters and etchants are crossed systematically, so this needn't be a workable etch, and one step's rate isn't a film's etch rate.", "cluster_smiles": "O[Si:1](O)(O)[O:2][SiH3]", "etchant_smiles": "[OH:3]O", "numbered_atoms": "1 is the centre, 2 leaves it, and 3 or an atom like it attacks. Protons on N, O, S and halogens are free to move, so the names are of the starting forms.", "total_charge": 0, "method": {"search": "A learned potential (OrbMol-v2), with a correction for the solvent that we fitted to DFT, searched at random for the complexes, intermediates and saddles, with protons passing directly or by way of the other molecules. It kept only paths on which the named etchant breaks the named bond, though a water may bind the centre too, and which leave the cluster's other bonds whole. So an attack by another of the molecules, on another bond or on a capping group may be faster. Most of that search ran on a quicker network that we taught to copy the potential, which then refined the lowest. All structures are closed shells, so no path by way of radicals, or of the solid's own electrons and holes, was searched.", "structures_and_vibrations": "B3LYP-D4 in PySCF, in a C-PCM continuum of water with SMD's radii (but at least 2 Å for metals), then converged the lowest candidates, followed each saddle downhill to both its ends by relaxations in short steps, and gave the vibrations, by differences of its forces. Its basis is def2-SVP on H to F, and def2-TZVP on heavier atoms without the main groups' f functions, with diffuse functions on N, chalcogens and halogens. Every structure, vibration and energy here is from DFT or beyond. ", "energies": "Final energies are single points by PySCF, in the def2-TZVPD basis with density fitting, in SMD's continuum of water at 25 °C, with SMD18's radii for Br and I and at least 2 Å for each metal. Elements past Kr have def2's scalar-relativistic core potentials, and there is no other relativity, no spin–orbit coupling and no counterpoise correction. The second continuum is C-PCM, with 1.2 times the van der Waals radii (1.32 Å for H, and at least 2.4 Å for metals) and no surface tensions. The values in a vacuum are on the same structures. There most ions with two or more negative charges don't bind their last electrons, which only the basis holds in. CCSD(T) is a composite estimate of its basis limit in a vacuum, with ωB97M-V's solvation energy added: Hartree–Fock in quadruple zeta, MP2's correlation extrapolated from triple and quadruple zeta (both by PySCF), and Psi4's DLPNO-CCSD(T) less its local MP2 in triple zeta, with its normal cut-offs, but for a tight one on pairs and looser ones on triples. The bases are jun-cc-pV(n+d)Z for H, B to F and Al to Cl, cc-pwCVnZ for the d block, and aug-cc-pwCVnZ less its highest diffuse shell for the heavier p block, with core potentials from Cu on. The d block's outer cores and the heavier p block's d shells are correlated, and other cores are frozen. On 14 small reactions of ours, the local approximation was 0.014 eV (0.6% of their mean size) from canonical CCSD(T) on average, and at most 0.04 eV (3%), and bound every complex a little too weakly.", "charges_and_bond_orders": "Charges, Wiberg's bond orders (both in intrinsic atomic orbitals) and frontier levels are ωB97M-V's in SMD. Atoms are numbered by their lines in that point's own structure, and angles are in degrees.", "free_energies": "A free energy adds to each method's energy the zero-point and thermal terms of a rigid rotor and harmonic oscillator, with Grimme's free-rotor entropy for soft modes, at 1 mol/L. Each state is the lowest arrangement that was found for it, with no symmetry number or entropy of conformers, so values are for one bond. Changes of conformer and of hydrogen bonds, the moves of protons away from an intermediate's centre or within the reactants' and products' complexes, and a metal's uptake of water are all taken to be fast.", "barriers_and_rates": "The barrier is the largest rise in free energy along the path, from the separate reactants, their complex, or any intermediate that is reached before that rise's top. B3LYP-D4, with estimated thermal terms, judges which minima off the path are so reached. But where such a minimum seemed deep enough to raise the barrier, and its way in lay within about 30 kJ/mol of that top, ωB97M-V at 25 °C settles it for all methods. Every method's barrier is along the path that is lowest by ωB97M-V, which needn't be its own lowest. Rates are Eyring's, with no tunnelling or recrossing. The continuum is that of pure water at 25 °C at every temperature, which is a rough stand-in for a hot or concentrated bath, and its own entropy is counted in the energy. Bringing molecules together costs a gas's entropy here, so a barrier from the separate reactants probably grows too fast with temperature, by roughly 15 kJ/mol in 100 K, and these rates give no reliable activation energy."}, "known_errors": "These calculations missed their check against measurements, in every method. On 31 measured rates of molecules in water, ωB97M-V's barriers are 13 kJ/mol (17%) off on average, which is over a hundredfold in rate. It orders 49 of 53 clearly different pairs of molecules' rates rightly, but its differences are about as far off as the measured ones are large. Against 19 etch rates of Si, Ge and their compounds, each taken as one site's barrier, it's 27 kJ/mol (30%) off, and orders only 16 of 21 clear pairs rightly, so it doesn't predict selectivities. Its 22 activation energies are 30 kJ/mol (51%) too low on average. No molecule tested an oxidation, fluoride's attack on Si, or any bond of Si or Ge but Si–O, and nothing tested HfO₂, ZrO₂, a low-k film or any III–V compound but AlN. For Si–O bonds, ωB97M-V's barriers are 13 kJ/mol (19%) too high on average for four methylsiloxanes with H₃O⁺ and OH⁻, but 30 (30%) too low against six etch rates of silica. In our own tests, three new searches in place of the one, with an earlier and less thorough way of following them up, moved 102 barriers by 4 kJ/mol (6%) on average, 13 of them by over 10, and by at most 26. Converging and vibrating the structures again in a triple-zeta basis on every atom moved 21 smaller cases' barriers by 1.2 kJ/mol (1.4%) on average, and by at most 4. The forces leave out the grid's response. Adding it, on a finer grid, moved 34 structures' free energies by 0.3 kJ/mol on average (0.4% of a typical barrier), and by at most 3.", "separate_reactants": {"about": "The zero of every level is the cluster alone at 1 mol/L, and the etchant together with its waters at 1 mol/L, each in the continuum.", "cluster": {"centre": "Si2", "centre's_charge": 1.97, "centre's_neighbours": [{"atoms": "Si2–O5", "group": "O(Si), which leaves", "length_ang": 1.618, "bond_order": 0.72, "charge": -1.03, "hydrogen_bonds_accepted": 0}, {"atoms": "Si2–O1", "group": "OH", "length_ang": 1.633, "bond_order": 0.75, "charge": -0.91, "hydrogen_bonds_accepted": 0, "angle_from_the_leaving_atom": 112}, {"atoms": "Si2–O3", "group": "OH", "length_ang": 1.638, "bond_order": 0.75, "charge": -0.92, "hydrogen_bonds_accepted": 0, "angle_from_the_leaving_atom": 105}, {"atoms": "Si2–O4", "group": "OH", "length_ang": 1.633, "bond_order": 0.75, "charge": -0.91, "hydrogen_bonds_accepted": 0, "angle_from_the_leaving_atom": 112}], "highest_filled_eV": -11.136, "lowest_empty_eV": 0.59}, "etchant_with_its_waters": {"molecules": "H₂O₂ + 3 H₂O", "highest_filled_eV": -10.452}}, "mechanism": "associative: the centre takes a new group, and the bond breaks afterwards", "lowest_path_found": [{"point": "the reactants' complex", "molecules": "Si₂H₆O₄ + H₂O₂ + 3 H₂O", "free_energy_at_25_C_kJ_per_mol": {"ωB97M-V": 20.3, "PBE0-D3(BJ)": 13.5, "r²SCAN-D4": 12.5, "LC-ωPBE-D3(BJ)": 22.6, "CCSD(T)": 25.1, "ωB97M-V in C-PCM": 17.9}, "energy_without_thermal_terms_by_ωB97M-V_kJ_per_mol": -44.5, "centre": "Si2", "centre's_charge": 1.95, "centre's_neighbours": [{"atoms": "Si2–O5", "group": "O(Si), which leaves", "length_ang": 1.618, "bond_order": 0.73, "charge": -1.02, "hydrogen_bonds_accepted": 0}, {"atoms": "Si2–O1", "group": "OH", "length_ang": 1.658, "bond_order": 0.69, "charge": -0.89, "hydrogen_bonds_accepted": 1, "angle_from_the_leaving_atom": 111}, {"atoms": "Si2–O3", "group": "OH", "length_ang": 1.627, "bond_order": 0.78, "charge": -0.94, "hydrogen_bonds_accepted": 0, "angle_from_the_leaving_atom": 106}, {"atoms": "Si2–O4", "group": "OH", "length_ang": 1.624, "bond_order": 0.77, "charge": -0.94, "hydrogen_bonds_accepted": 0, "angle_from_the_leaving_atom": 108}], "imaginary_modes_counted_as_real_per_cm": ["21i"]}, {"point": "saddle 1", "what": "Between the two ends of its descents, Si2–O7 forms and H21 moves from O7 to O9.", "unstable_mode_per_cm": "470i", "that_mode_mostly_changes": ["O7–H21", "O9–H21"], "free_energy_at_25_C_kJ_per_mol": {"ωB97M-V": 69.7, "PBE0-D3(BJ)": 67.0, "r²SCAN-D4": 54.6, "LC-ωPBE-D3(BJ)": 71.4, "CCSD(T)": 78.5, "ωB97M-V in C-PCM": 70.2}, "energy_without_thermal_terms_by_ωB97M-V_kJ_per_mol": 7.0, "note": "By ωB97M-V, with the thermal terms, it lies under a neighbouring minimum, and so is no barrier from that side.", "centre": "Si2", "centre's_charge": 1.88, "centre's_neighbours": [{"atoms": "Si2–O5", "group": "O(Si), which leaves", "length_ang": 1.709, "bond_order": 0.6, "charge": -1.04, "hydrogen_bonds_accepted": 0}, {"atoms": "Si2–O1", "group": "OH", "length_ang": 1.679, "bond_order": 0.68, "charge": -0.88, "hydrogen_bonds_accepted": 1, "angle_from_the_leaving_atom": 96}, {"atoms": "Si2–O3", "group": "OH", "length_ang": 1.663, "bond_order": 0.72, "charge": -0.91, "hydrogen_bonds_accepted": 0, "angle_from_the_leaving_atom": 94}, {"atoms": "Si2–O4", "group": "OH", "length_ang": 1.68, "bond_order": 0.67, "charge": -0.88, "hydrogen_bonds_accepted": 1, "angle_from_the_leaving_atom": 95}, {"atoms": "Si2–O7", "group": "O(O)", "length_ang": 1.959, "bond_order": 0.37, "charge": -0.43, "hydrogen_bonds_accepted": 1, "angle_from_the_leaving_atom": 176}], "other_changing_bonds": [{"atoms": "O7–H21", "length_ang": 1.215, "bond_order": 0.41}, {"atoms": "O9–H21", "length_ang": 1.202, "bond_order": 0.43}]}, {"point": "intermediate 1", "what": "an adduct", "molecules": "Si₂H₇O₆⁻ + H₃O⁺ + 2 H₂O", "free_energy_at_25_C_kJ_per_mol": {"ωB97M-V": 78.9, "PBE0-D3(BJ)": 75.9, "r²SCAN-D4": 63.4, "LC-ωPBE-D3(BJ)": 80.9, "CCSD(T)": 87.3, "ωB97M-V in C-PCM": 82.0}, "energy_without_thermal_terms_by_ωB97M-V_kJ_per_mol": 7.2, "centre": "Si2", "centre's_charge": 1.87, "centre's_neighbours": [{"atoms": "Si2–O5", "group": "O(Si), which leaves", "length_ang": 1.729, "bond_order": 0.58, "charge": -1.05, "hydrogen_bonds_accepted": 0}, {"atoms": "Si2–O1", "group": "OH", "length_ang": 1.688, "bond_order": 0.67, "charge": -0.88, "hydrogen_bonds_accepted": 1, "angle_from_the_leaving_atom": 94}, {"atoms": "Si2–O3", "group": "OH", "length_ang": 1.672, "bond_order": 0.71, "charge": -0.91, "hydrogen_bonds_accepted": 0, "angle_from_the_leaving_atom": 92}, {"atoms": "Si2–O4", "group": "OH", "length_ang": 1.69, "bond_order": 0.66, "charge": -0.88, "hydrogen_bonds_accepted": 1, "angle_from_the_leaving_atom": 93}, {"atoms": "Si2–O7", "group": "O(O)", "length_ang": 1.873, "bond_order": 0.43, "charge": -0.49, "hydrogen_bonds_accepted": 1, "angle_from_the_leaving_atom": 175}]}, {"point": "saddle 2", "what": "Between the two ends of its descents, Si2–O5 breaks and H20 moves from O9 to O5.", "unstable_mode_per_cm": "112i", "that_mode_mostly_changes": ["Si2–O5"], "free_energy_at_25_C_kJ_per_mol": {"ωB97M-V": 89.8, "PBE0-D3(BJ)": 94.7, "r²SCAN-D4": 85.5, "LC-ωPBE-D3(BJ)": 97.7, "CCSD(T)": 98.2, "ωB97M-V in C-PCM": 88.4}, "energy_without_thermal_terms_by_ωB97M-V_kJ_per_mol": 31.0, "centre": "Si2", "centre's_charge": 1.93, "centre's_neighbours": [{"atoms": "Si2–O5", "group": "OH(Si), which leaves", "length_ang": 2.423, "bond_order": 0.15, "charge": -0.89, "hydrogen_bonds_accepted": 0}, {"atoms": "Si2–O1", "group": "OH", "length_ang": 1.643, "bond_order": 0.72, "charge": -0.88, "hydrogen_bonds_accepted": 1, "angle_from_the_leaving_atom": 79}, {"atoms": "Si2–O3", "group": "OH", "length_ang": 1.646, "bond_order": 0.73, "charge": -0.88, "hydrogen_bonds_accepted": 1, "angle_from_the_leaving_atom": 80}, {"atoms": "Si2–O4", "group": "OH", "length_ang": 1.636, "bond_order": 0.75, "charge": -0.89, "hydrogen_bonds_accepted": 0, "angle_from_the_leaving_atom": 76}, {"atoms": "Si2–O8", "group": "O(O)", "length_ang": 1.709, "bond_order": 0.62, "charge": -0.57, "hydrogen_bonds_accepted": 0, "angle_from_the_leaving_atom": 176}]}, {"point": "the products' complex", "molecules": "SiH₄O₅ + SiH₄O + 3 H₂O", "free_energy_at_25_C_kJ_per_mol": {"ωB97M-V": 46.7, "PBE0-D3(BJ)": 43.2, "r²SCAN-D4": 36.8, "LC-ωPBE-D3(BJ)": 52.7, "CCSD(T)": 52.6, "ωB97M-V in C-PCM": 43.8}, "energy_without_thermal_terms_by_ωB97M-V_kJ_per_mol": -17.7, "centre": "Si2", "centre's_charge": 1.95, "centre's_neighbours": [{"atoms": "Si2–O5", "group": "OH(Si), which leaves", "length_ang": 4.021, "bond_order": 0, "charge": -0.9, "hydrogen_bonds_accepted": 1}, {"atoms": "Si2–O1", "group": "OH", "length_ang": 1.621, "bond_order": 0.78, "charge": -0.93, "hydrogen_bonds_accepted": 0}, {"atoms": "Si2–O3", "group": "OH", "length_ang": 1.624, "bond_order": 0.77, "charge": -0.93, "hydrogen_bonds_accepted": 0}, {"atoms": "Si2–O4", "group": "OH", "length_ang": 1.626, "bond_order": 0.78, "charge": -0.91, "hydrogen_bonds_accepted": 0}, {"atoms": "Si2–O8", "group": "O(O)", "length_ang": 1.685, "bond_order": 0.63, "charge": -0.56, "hydrogen_bonds_accepted": 1}]}], "barrier": {"at_25_C_kJ_per_mol": {"ωB97M-V": 89.8, "PBE0-D3(BJ)": 94.7, "r²SCAN-D4": 85.5, "LC-ωPBE-D3(BJ)": 97.7, "CCSD(T)": 98.2, "ωB97M-V in C-PCM": 88.4}, "range_over_the_methods_kJ_per_mol": 12.7, "that_range_as_percent_of_ωB97M-V's_barrier": 14, "by_ωB97M-V_it_runs": "from the separate reactants to saddle 2", "its_parts_by_ωB97M-V_kJ_per_mol": {"energy_in_a_vacuum": -27.7, "the_continuum": 58.8, "zero_point_energy": 4.6, "thermal_enthalpy": -0.8, "minus_T_times_entropy": 55.0}, "the_same_rise_by_the_structures'_B3LYP-D4_kJ_per_mol": 98.4}, "rates": [{"celsius": 25, "barrier_by_ωB97M-V_kJ_per_mol": 89.8, "log10_of_the_rate_per_second_with_1_mol_per_L_of_etchant": {"ωB97M-V": -2.9, "PBE0-D3(BJ)": -3.8, "r²SCAN-D4": -2.2, "LC-ωPBE-D3(BJ)": -4.3, "CCSD(T)": -4.4, "ωB97M-V in C-PCM": -2.7}, "log10_of_the_dilute_rate_constant_from_the_separate_reactants_by_ωB97M-V_L_per_mol_s": -2.9}, {"celsius": 80, "barrier_by_ωB97M-V_kJ_per_mol": 100.2, "log10_of_the_rate_per_second_with_1_mol_per_L_of_etchant": {"ωB97M-V": -2.0, "PBE0-D3(BJ)": -2.7, "r²SCAN-D4": -1.3, "LC-ωPBE-D3(BJ)": -3.1, "CCSD(T)": -3.2, "ωB97M-V in C-PCM": -1.7}}], "another_path": {"mechanism": "associative: the centre takes a new group, and the bond breaks afterwards", "points": ["the reactants' complex", {"point": "saddle 3", "what": "Between the two ends of its descents, Si2–O7 forms, H18 moves from O7 to O10 and H23 moves from O10 to O4.", "unstable_mode_per_cm": "62i", "that_mode_mostly_changes": ["O7–H18", "O4–H23"], "free_energy_at_25_C_kJ_per_mol": {"ωB97M-V": 96.0, "PBE0-D3(BJ)": 96.3, "r²SCAN-D4": 84.9, "LC-ωPBE-D3(BJ)": 95.9, "CCSD(T)": 104.4, "ωB97M-V in C-PCM": 98.8}, "energy_without_thermal_terms_by_ωB97M-V_kJ_per_mol": 38.9, "centre": "Si2", "centre's_charge": 1.86, "centre's_neighbours": [{"atoms": "Si2–O5", "group": "O(Si), which leaves", "length_ang": 1.727, "bond_order": 0.58, "charge": -1.04, "hydrogen_bonds_accepted": 0}, {"atoms": "Si2–O1", "group": "OH", "length_ang": 1.684, "bond_order": 0.68, "charge": -0.91, "hydrogen_bonds_accepted": 0, "angle_from_the_leaving_atom": 93}, {"atoms": "Si2–O3", "group": "OH", "length_ang": 1.68, "bond_order": 0.69, "charge": -0.92, "hydrogen_bonds_accepted": 0, "angle_from_the_leaving_atom": 92}, {"atoms": "Si2–O4", "group": "OH", "length_ang": 1.703, "bond_order": 0.62, "charge": -0.83, "hydrogen_bonds_accepted": 1, "angle_from_the_leaving_atom": 92}, {"atoms": "Si2–O7", "group": "O(O)", "length_ang": 1.838, "bond_order": 0.48, "charge": -0.57, "hydrogen_bonds_accepted": 0, "angle_from_the_leaving_atom": 175}], "other_changing_bonds": [{"atoms": "O4–H23", "length_ang": 1.346, "bond_order": 0.29}, {"atoms": "O7–H18", "length_ang": 1.922, "bond_order": 0.06}, {"atoms": "O10–H23", "length_ang": 1.101, "bond_order": 0.53}]}, {"point": "intermediate 2", "what": "an adduct", "molecules": "Si₂H₈O₆ + 3 H₂O", "free_energy_at_25_C_kJ_per_mol": {"ωB97M-V": 59.5, "PBE0-D3(BJ)": 61.2, "r²SCAN-D4": 53.1, "LC-ωPBE-D3(BJ)": 61.5, "CCSD(T)": 66.0, "ωB97M-V in C-PCM": 63.0}, "energy_without_thermal_terms_by_ωB97M-V_kJ_per_mol": -3.3, "centre": "Si2", "centre's_charge": 1.88, "centre's_neighbours": [{"atoms": "Si2–O5", "group": "O(Si), which leaves", "length_ang": 1.656, "bond_order": 0.67, "charge": -1.02, "hydrogen_bonds_accepted": 0}, {"atoms": "Si2–O1", "group": "OH", "length_ang": 1.66, "bond_order": 0.73, "charge": -0.91, "hydrogen_bonds_accepted": 0, "angle_from_the_leaving_atom": 119}, {"atoms": "Si2–O3", "group": "OH₂", "length_ang": 1.871, "bond_order": 0.41, "charge": -0.71, "hydrogen_bonds_accepted": 0, "angle_from_the_leaving_atom": 87}, {"atoms": "Si2–O4", "group": "OH", "length_ang": 1.68, "bond_order": 0.67, "charge": -0.88, "hydrogen_bonds_accepted": 1, "angle_from_the_leaving_atom": 118}, {"atoms": "Si2–O8", "group": "O(O)", "length_ang": 1.785, "bond_order": 0.54, "charge": -0.58, "hydrogen_bonds_accepted": 0, "angle_from_the_leaving_atom": 96}]}, {"point": "saddle 4", "what": "Between the two ends of its descents, H20 moves from O9 to O5, H21 moves from O10 to O9 and H22 moves from O1 to O10.", "unstable_mode_per_cm": "563i", "that_mode_mostly_changes": ["O10–H21", "O9–H21"], "free_energy_at_25_C_kJ_per_mol": {"ωB97M-V": 91.2, "PBE0-D3(BJ)": 88.3, "r²SCAN-D4": 73.7, "LC-ωPBE-D3(BJ)": 92.0, "CCSD(T)": 102.0, "ωB97M-V in C-PCM": 99.0}, "energy_without_thermal_terms_by_ωB97M-V_kJ_per_mol": 25.4, "centre": "Si2", "centre's_charge": 1.85, "centre's_neighbours": [{"atoms": "Si2–O5", "group": "O(Si), which leaves", "length_ang": 1.77, "bond_order": 0.51, "charge": -1.0, "hydrogen_bonds_accepted": 1}, {"atoms": "Si2–O1", "group": "OH", "length_ang": 1.698, "bond_order": 0.65, "charge": -0.87, "hydrogen_bonds_accepted": 1, "angle_from_the_leaving_atom": 91}, {"atoms": "Si2–O3", "group": "OH", "length_ang": 1.677, "bond_order": 0.7, "charge": -0.93, "hydrogen_bonds_accepted": 0, "angle_from_the_leaving_atom": 89}, {"atoms": "Si2–O4", "group": "OH", "length_ang": 1.683, "bond_order": 0.68, "charge": -0.9, "hydrogen_bonds_accepted": 0, "angle_from_the_leaving_atom": 89}, {"atoms": "Si2–O8", "group": "O(O)", "length_ang": 1.819, "bond_order": 0.52, "charge": -0.59, "hydrogen_bonds_accepted": 0, "angle_from_the_leaving_atom": 174}], "other_changing_bonds": [{"atoms": "O1–H22", "length_ang": 1.566, "bond_order": 0.17}, {"atoms": "O5–H20", "length_ang": 1.568, "bond_order": 0.16}, {"atoms": "O9–H20", "length_ang": 1.022, "bond_order": 0.67}, {"atoms": "O9–H21", "length_ang": 1.196, "bond_order": 0.43}, {"atoms": "O10–H21", "length_ang": 1.224, "bond_order": 0.41}, {"atoms": "O10–H22", "length_ang": 1.022, "bond_order": 0.67}]}, {"point": "intermediate 3", "what": "an adduct", "molecules": "Si₂H₈O₆ + 3 H₂O", "free_energy_at_25_C_kJ_per_mol": {"ωB97M-V": 78.6, "PBE0-D3(BJ)": 81.8, "r²SCAN-D4": 71.9, "LC-ωPBE-D3(BJ)": 82.7, "CCSD(T)": 85.5, "ωB97M-V in C-PCM": 77.9}, "energy_without_thermal_terms_by_ωB97M-V_kJ_per_mol": 11.3, "centre": "Si2", "centre's_charge": 1.87, "centre's_neighbours": [{"atoms": "Si2–O5", "group": "OH(Si), which leaves", "length_ang": 1.909, "bond_order": 0.37, "charge": -0.84, "hydrogen_bonds_accepted": 0}, {"atoms": "Si2–O1", "group": "OH", "length_ang": 1.669, "bond_order": 0.69, "charge": -0.89, "hydrogen_bonds_accepted": 1, "angle_from_the_leaving_atom": 88}, {"atoms": "Si2–O3", "group": "OH", "length_ang": 1.663, "bond_order": 0.72, "charge": -0.92, "hydrogen_bonds_accepted": 0, "angle_from_the_leaving_atom": 86}, {"atoms": "Si2–O4", "group": "OH", "length_ang": 1.666, "bond_order": 0.69, "charge": -0.9, "hydrogen_bonds_accepted": 0, "angle_from_the_leaving_atom": 83}, {"atoms": "Si2–O8", "group": "O(O)", "length_ang": 1.769, "bond_order": 0.56, "charge": -0.59, "hydrogen_bonds_accepted": 0, "angle_from_the_leaving_atom": 172}]}, {"point": "saddle 5", "what": "Between the two ends of its descents, Si2–O5 breaks.", "unstable_mode_per_cm": "144i", "that_mode_mostly_changes": ["Si2–O5"], "free_energy_at_25_C_kJ_per_mol": {"ωB97M-V": 77.9, "PBE0-D3(BJ)": 83.0, "r²SCAN-D4": 74.4, "LC-ωPBE-D3(BJ)": 84.7, "CCSD(T)": 85.7, "ωB97M-V in C-PCM": 76.9}, "energy_without_thermal_terms_by_ωB97M-V_kJ_per_mol": 16.8, "note": "By ωB97M-V, with the thermal terms, it lies under a neighbouring minimum, and so is no barrier from that side.", "centre": "Si2", "centre's_charge": 1.9, "centre's_neighbours": [{"atoms": "Si2–O5", "group": "OH(Si), which leaves", "length_ang": 2.267, "bond_order": 0.21, "charge": -0.87, "hydrogen_bonds_accepted": 0}, {"atoms": "Si2–O1", "group": "OH", "length_ang": 1.651, "bond_order": 0.72, "charge": -0.89, "hydrogen_bonds_accepted": 1, "angle_from_the_leaving_atom": 83}, {"atoms": "Si2–O3", "group": "OH", "length_ang": 1.64, "bond_order": 0.75, "charge": -0.9, "hydrogen_bonds_accepted": 0, "angle_from_the_leaving_atom": 83}, {"atoms": "Si2–O4", "group": "OH", "length_ang": 1.648, "bond_order": 0.72, "charge": -0.9, "hydrogen_bonds_accepted": 0, "angle_from_the_leaving_atom": 78}, {"atoms": "Si2–O8", "group": "O(O)", "length_ang": 1.723, "bond_order": 0.6, "charge": -0.57, "hydrogen_bonds_accepted": 0, "angle_from_the_leaving_atom": 175}], "other_imaginary_modes_counted_as_real_per_cm": ["4i"]}, "the products' complex"], "barrier_at_25_C_kJ_per_mol": {"ωB97M-V": 96.0, "PBE0-D3(BJ)": 96.3, "r²SCAN-D4": 84.9, "LC-ωPBE-D3(BJ)": 95.9, "CCSD(T)": 104.4, "ωB97M-V in C-PCM": 99.0}}, "net_reaction": {"about": "That bond's reaction with the neutral reagent, between separate molecules in the continuum with no explicit water, each at 1 mol/L but for water, which is pure. Against eight measured equilibria, ωB97M-V's net reactions are 28 kJ/mol (109%) too favourable for the four in which HF replaces a borate's OH, and 6 (47%) off on average for the rest.", "smiles": "OO + O[Si](O)(O)O[SiH3] >> OO[Si](O)(O)O + O[SiH3]", "free_energy_at_25_C_kJ_per_mol": {"ωB97M-V": 28.5, "PBE0-D3(BJ)": 30.2, "r²SCAN-D4": 25.7, "LC-ωPBE-D3(BJ)": 32.7, "CCSD(T)": 29.8, "ωB97M-V in C-PCM": 28.2}, "energy_without_thermal_terms_by_ωB97M-V_kJ_per_mol": 32.0}, "other_saddles_or_held_points": {"about": "These are the structures' own B3LYP-D4 energies, with no thermal terms, above the reactants' complex. None is on the paths above.", "list": [{"between": ["intermediate 3", "intermediate 1"], "is_a_saddle": true, "energy_kJ_per_mol": 100.3, "changing_bonds_ang": ["O–H 1.20", "O–H 1.22"]}]}, "starts_in_the_search": 10631, "series": ["Si–OSiH₃, with OH or F on the centre, in which what changes is the number of F groups on the centre", "Si–OSiH₃, with OH or OSiH₃ on the centre, in which what changes is the number of OSiH₃ groups on the centre", "Si(OH)₂–OSiH₃, with OH or O⁻ on the centre, in which what changes is the number of O⁻ groups on the centre", "Si(OH)₃ bound to another Si through O, in which what changes is the group that leaves", "Si–OSiH₃, with OH or CH₃ on the centre, in which what changes is the number of CH₃ groups on the centre", "Si–OSiH₃, with OH or H on the centre, in which what changes is the number of H groups on the centre", "Si–OSiH₃, with OH or NH₂ on the centre, in which what changes is the number of NH₂ groups on the centre", "Si(OH)₃ bound to SiH₃ through a bridge, in which what changes is the bridge", "Si(OH)₃–OSiH₃ with each etchant"], "structures_ang": {"the separate cluster": ["O -1.291 1.929 0.038", "Si -0.788 0.436 0.470", "O 0.247 0.451 1.739", "O -2.203 -0.311 0.795", "O 0.019 -0.307 -0.720", "Si 1.414 -0.958 -1.309", "H -0.630 2.605 -0.171", "H -0.037 0.858 2.571", "H -2.192 -1.245 1.052", "H 2.207 0.100 -1.977", "H 2.203 -1.549 -0.201", "H 1.050 -2.008 -2.287"], "the reactants' complex": ["O -1.738 0.317 -0.829", "Si -0.348 -0.475 -1.266", "O -0.134 -1.795 -0.340", "O 0.845 0.624 -1.179", "O -0.439 -1.003 -2.793", "Si -0.197 -0.750 -4.401", "O -1.986 0.674 2.477", "O -1.520 1.667 1.544", "O 1.192 1.876 1.201", "O 2.260 -0.115 2.743", "O -0.124 -1.284 2.305", "H -1.703 1.253 0.661", "H -0.132 -1.669 0.645", "H 1.021 1.106 -0.331", "H 1.181 -0.254 -4.632", "H -0.392 -2.042 -5.098", "H -1.174 0.244 -4.905", "H -1.277 -0.027 2.449", "H 0.240 1.898 1.464", "H 1.493 2.798 1.195", "H -2.560 -0.197 -0.800", "H 2.982 -0.546 2.262", "H 2.014 0.669 2.195", "H -0.290 -2.026 2.907", "H 0.785 -0.941 2.529"], "saddle 1": ["O 0.304 1.154 -0.677", "Si -0.810 -0.080 -0.439", "O -2.409 0.325 -0.232", "O -0.226 -1.594 -0.007", "O -0.994 -0.466 -2.093", "Si -2.184 -0.414 -3.211", "O -0.543 0.223 1.478", "O -0.958 1.540 1.886", "O 1.676 0.062 2.420", "O 2.040 -2.346 1.385", "O 2.593 1.810 0.666", "H 1.763 1.657 0.148", "H -2.654 0.691 0.630", "H -0.230 -2.203 -0.761", "H -3.317 -1.308 -2.855", "H -2.714 0.963 -3.393", "H -1.617 -0.872 -4.505", "H 1.993 -0.839 2.118", "H -1.469 1.348 2.692", "H 2.172 0.734 1.865", "H 0.569 0.122 1.958", "H 2.772 -2.434 0.754", "H 1.246 -2.143 0.833", "H 2.548 2.733 0.958", "H 0.448 1.338 -1.618"], "intermediate 1": ["O 0.304 1.151 -0.670", "Si -0.821 -0.074 -0.382", "O -2.438 0.335 -0.260", "O -0.250 -1.612 0.024", "O -0.978 -0.482 -2.055", "Si -2.158 -0.413 -3.178", "O -0.585 0.221 1.453", "O -0.983 1.558 1.837", "O 1.710 0.043 2.409", "O 2.057 -2.278 1.343", "O 2.563 1.756 0.693", "H 1.737 1.624 0.156", "H -2.710 0.701 0.594", "H -0.269 -2.201 -0.745", "H -3.311 -1.289 -2.839", "H -2.669 0.970 -3.375", "H -1.591 -0.882 -4.470", "H 2.012 -0.869 2.069", "H -1.519 1.383 2.630", "H 2.182 0.740 1.829", "H 0.713 0.099 2.051", "H 2.783 -2.341 0.702", "H 1.242 -2.112 0.804", "H 2.533 2.677 0.997", "H 0.445 1.297 -1.617"], "saddle 2": ["O 1.535 -0.343 -1.265", "Si 1.429 -0.142 0.362", "O 0.426 1.071 0.844", "O 1.403 -1.479 1.304", "O -0.723 -1.149 -0.110", "Si -1.521 -1.985 1.084", "O 3.247 0.729 2.003", "O 2.990 0.516 0.588", "O -2.212 0.333 -1.719", "O 0.037 1.266 -3.019", "O -2.229 1.907 0.564", "H 2.430 -0.413 -1.635", "H 0.868 1.919 1.014", "H 2.092 -1.532 1.986", "H -1.426 -1.288 2.388", "H -0.958 -3.348 1.204", "H -2.952 -2.079 0.697", "H 4.048 0.191 2.139", "H -1.325 1.565 0.740", "H -1.288 -0.628 -0.758", "H -1.499 0.728 -2.275", "H 0.618 0.700 -2.465", "H 0.164 0.947 -3.925", "H -2.784 1.520 1.258", "H -2.371 0.992 -1.005"], "the products' complex": ["O 2.518 -0.531 -0.281", "Si 1.892 0.473 -1.389", "O 1.762 2.027 -0.936", "O 2.862 0.317 -2.684", "O -0.750 -1.942 0.443", "Si -2.344 -2.142 0.862", "O 0.143 -1.349 -2.000", "O 0.293 0.070 -1.740", "O 0.896 -0.422 1.898", "O -1.884 1.257 -0.426", "O 0.100 2.088 1.217", "H 2.047 -0.575 0.589", "H 1.206 2.206 -0.133", "H 2.663 0.818 -3.489", "H -2.782 -1.050 1.764", "H -3.133 -2.133 -0.390", "H -2.536 -3.444 1.549", "H -0.210 -1.660 -1.117", "H -1.215 0.806 -0.984", "H 0.592 0.520 1.863", "H 1.117 -0.616 2.821", "H -0.158 -1.419 1.050", "H -2.265 1.942 -0.996", "H -0.739 1.906 0.719", "H -0.074 2.852 1.788"], "saddle 3": ["O -1.629 1.781 1.259", "Si -0.428 1.105 0.289", "O 0.809 2.076 -0.300", "O -0.331 -0.585 0.099", "O -1.354 1.287 -1.157", "Si -1.058 1.748 -2.691", "O 0.497 0.760 1.838", "O 0.612 1.935 2.676", "O 2.673 -3.177 1.376", "O 0.512 -1.878 1.976", "O -1.301 -1.918 -2.024", "H -2.188 -1.642 -2.305", "H 1.560 2.161 0.305", "H -0.718 -1.001 -0.715", "H -0.829 3.213 -2.804", "H 0.122 1.053 -3.274", "H -2.246 1.408 -3.518", "H 0.742 -1.045 2.452", "H -0.316 2.247 2.706", "H 3.319 -2.630 0.898", "H 3.151 -3.500 2.157", "H 1.381 -2.363 1.759", "H 0.115 -1.417 1.059", "H -0.751 -1.809 -2.816", "H -2.345 2.192 0.754"], "intermediate 2": ["O -2.033 1.549 0.226", "Si -0.959 0.284 0.290", "O 0.158 1.366 -0.749", "O -0.857 -0.876 -0.921", "O 0.231 0.301 1.441", "Si 0.923 -0.738 2.506", "O -2.629 -0.217 2.340", "O -2.046 -0.831 1.162", "O 1.663 -1.993 -1.329", "O 2.626 0.527 -0.998", "O -0.678 1.958 -3.183", "H -2.870 1.381 0.682", "H 1.123 1.073 -0.825", "H -1.447 -1.636 -0.800", "H 2.059 -0.040 3.152", "H 1.417 -1.952 1.810", "H -0.053 -1.149 3.550", "H -2.122 -0.623 3.067", "H -0.168 1.596 -1.670", "H 1.832 -2.556 -0.558", "H 0.744 -1.663 -1.200", "H 2.431 -0.441 -1.090", "H 3.133 0.614 -0.176", "H -1.188 2.784 -3.207", "H -1.289 1.283 -3.519"], "saddle 4": ["O 0.233 0.263 0.861", "Si 0.834 -0.473 -0.545", "O 0.558 0.371 -1.968", "O 1.606 -1.962 -0.405", "O -0.698 -1.328 -0.785", "Si -1.110 -2.874 -0.402", "O 2.554 1.670 -0.606", "O 2.493 0.243 -0.336", "O -2.685 0.249 -1.219", "O -2.105 1.358 0.839", "O 1.896 2.195 2.015", "H 0.851 0.863 1.330", "H 1.203 1.086 -2.086", "H 2.563 -1.918 -0.260", "H -0.755 -3.221 0.997", "H -0.500 -3.869 -1.317", "H -2.587 -2.964 -0.543", "H 2.397 2.054 0.289", "H 2.565 1.995 2.690", "H -1.900 -0.405 -1.188", "H -2.495 0.859 -0.208", "H -1.182 0.932 0.937", "H -2.649 1.035 1.576", "H 1.458 3.006 2.318", "H -2.543 0.833 -1.983"], "intermediate 3": ["O 0.240 0.273 0.881", "Si 0.874 -0.384 -0.517", "O 0.474 0.398 -1.929", "O 1.517 -1.920 -0.467", "O -0.773 -1.325 -0.733", "Si -1.055 -2.962 -0.424", "O 2.530 1.727 -0.550", "O 2.504 0.286 -0.364", "O -2.806 0.103 -1.222", "O -2.077 1.727 0.787", "O 1.949 2.097 2.108", "H 0.850 0.850 1.389", "H 1.082 1.125 -2.133", "H 2.474 -1.985 -0.334", "H -0.598 -3.309 0.935", "H -0.412 -3.807 -1.450", "H -2.527 -3.098 -0.515", "H 2.423 2.050 0.377", "H 2.613 1.833 2.765", "H -1.599 -0.742 -0.977", "H -2.676 0.797 -0.519", "H -1.242 1.206 0.895", "H -2.576 1.584 1.606", "H 1.545 2.906 2.459", "H -2.732 0.570 -2.069"], "saddle 5": ["O 0.271 0.594 0.599", "Si 1.028 -0.049 -0.720", "O 0.445 0.343 -2.202", "O 1.745 -1.514 -0.485", "O -0.754 -1.450 -0.697", "Si -0.717 -2.947 0.038", "O 3.308 0.814 0.215", "O 2.391 0.991 -0.896", "O -3.079 -0.317 -1.076", "O -2.274 1.658 0.586", "O 1.842 2.526 1.765", "H 0.762 1.326 1.044", "H -0.329 -0.142 -2.517", "H 2.686 -1.471 -0.252", "H -2.125 -3.407 0.144", "H -0.134 -2.854 1.395", "H 0.048 -3.909 -0.785", "H 2.985 1.497 0.853", "H 1.746 3.451 1.486", "H -2.917 0.479 -0.505", "H -1.660 -1.036 -0.866", "H -2.643 1.568 1.478", "H -1.368 1.272 0.641", "H 1.917 2.553 2.733", "H -3.174 0.025 -1.978"]}, "run_times": ["search by a learned potential (OrbMol-v2) plus a model of solvation (25 atoms): 607 s on 32 vCPUs (AMD EPYC).", "convergence of saddles, with the descents to their ends, by B3LYP-D4 in C-PCM water, in PySCF, 6 runs (25 atoms): 306 to 793 s each on 8 vCPUs (AMD EPYC, Intel Xeon).", "relaxation of the lowest candidates by B3LYP-D4 in C-PCM water, in PySCF, 5 runs (25 atoms): 277 to 480 s each on 8 vCPUs (AMD EPYC, Intel Xeon).", "vibrations by B3LYP-D4 in C-PCM water, in PySCF, 10 runs (25 atoms): 589 to 875 s each on 16 vCPUs (AMD EPYC, Intel Xeon).", "def2-TZVPD single points in PySCF, in four functionals in SMD water, and in ωB97M-V also in C-PCM and a vacuum, 16 runs (4 to 25 atoms): 22 to 1,015 s each on 4 vCPUs (AMD EPYC, Intel Xeon).", "search by a learned potential (OrbMol-v2) plus a model of solvation, 2 runs (12 to 13 atoms): 74 to 121 s each on 16 vCPUs (AMD EPYC).", "relaxation of the lowest candidates by B3LYP-D4 in C-PCM water, in PySCF, 5 runs (4 to 13 atoms): 17 to 195 s each on 4 vCPUs (AMD EPYC).", "vibrations by B3LYP-D4 in C-PCM water, in PySCF, 5 runs (4 to 13 atoms): 13 to 184 s each on 4 vCPUs (AMD EPYC, Intel Xeon).", "search by a learned potential (OrbMol-v2) plus a model of solvation, 3 runs (4 to 10 atoms): 18 to 228 s each on 4 vCPUs (AMD EPYC)."]}